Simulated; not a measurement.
{"formula": "Na2AgBr2Cl", "space_group": "I4/mmm", "property": "effective masses", "method": {"name": "r²SCAN+rVV10 without spin–orbit coupling or phonons, as the bare bands' conductivity masses, averaged over each edge's carriers at 300 K", "program": "The DFT code and BoltzTraP2 26.3.1", "known_error": "In our tests against HSE06 with spin–orbit coupling, r²SCAN's mean masses were 8% off for the electrons of 12 semiconductors and 13% off for the holes of nine, which were mostly too light."}, "notes": ["A carrier's mass is the harmonic mean over directions.", "The distance to the next band is the least at one k-point, among the states within 0.1 eV of the edge.", "Coordinates of k are in the reciprocal axes of the conventional cell.", "The remaining notes are on the crystal's structure and ground state.", "r²SCAN+rVV10 puts Cu's and Ag's filled d levels too high, so such a compound's gap is typically 1 to 2 eV too narrow, and can close."], "values": {"electron_mass_mₑ": 0.36, "electron_masses_by_direction_mₑ": {"in the ab plane": 0.37, "along c": 0.33}, "electron_density_of_states_mass_mₑ": 0.35, "effective_density_of_conduction_states_at_300_K_per_cm3": 5.3e+18, "conduction_bottom_at": "Γ", "distance_to_the_next_conduction_band_eV": 2.69, "hole_mass_mₑ": 1.4, "hole_masses_by_direction_mₑ": {"in the ab plane": 1.4, "along c": 1.6}, "hole_density_of_states_mass_mₑ": 7.2, "effective_density_of_valence_states_at_300_K_per_cm3": 4.9e+20, "valence_top_at": "near k = (0.23, 0.23, 1)", "distance_to_the_next_valence_band_eV": 0.0}, "structure": {"cell": {"a": 4.093, "c": 16.995}, "sites": [["Na", "4e", 0, 0, 0.3407], ["Ag", "2a", 0, 0, 0], ["Br", "4e", 0, 0, 0.164], ["Cl", "2b", 0, 0, 0.5]], "relaxed_in": "r²SCAN+rVV10", "starting_structure": "a calculated one from the Alexandria database"}, "ground_state": {"method": "r²SCAN+rVV10", "program": "dft", "energy_above_hull_meV_per_atom": 37, "magnetic_order": "none"}, "notes_on_the_results": {"notes": ["The remaining notes are on the crystal's structure and ground state.", "The crystal's relaxation began in space group Cmc2_1 with 12 atoms in the primitive cell, and ended within 0.03 Å of the higher symmetry of space group I4/mmm."]}, "run_times": {"this_property": ["r²SCAN+rVV10 single point with band energies, 3 runs (6 atoms, 64 k-points): from 6 s (bands at 1 k-point) to 11 s (bands at 79 k-points) on 4 vCPUs (Intel Xeon), summing to 27 s.", "r²SCAN+rVV10 single point with band energies, 4 runs (6 atoms, 64 k-points): from 7 s (bands at 249 k-points) to 11 s (bands at 320 k-points) on 16 vCPUs (Intel Xeon), summing to 35 s.", "BoltzTraP2, band interpolation and Boltzmann transport (6 atoms, 3 bands, 564 irreducible k-points): 23 s on 4 vCPUs (AMD EPYC).", "Together these used 13 vCPU-minutes."]}}